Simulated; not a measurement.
{"formula": "Sr2PdZn3Sn4", "space_group": "P-4m2", "property": "relaxed structure and formation energy", "method": {"name": "r²SCAN", "program": "dft", "known_error": "On alloys and other crystals with few anions or none in our tests, it missed measured formation enthalpies by 0.05 eV per atom and volumes by 1.5% on average. Its competing phases and elements may have used any of our builds. Put on one zero, their energies agreed within 0.13 meV per atom in nine of ten, but about one magnetic run in fifty ended in another state."}, "notes": ["A learned potential took the relaxation's first steps, and DFT finished it. No distortion of lower symmetry was looked for, except any that an order of spins or orbitals brings, so the crystal may be unstable against one.", "The values with spin–orbit coupling rest on a further run, with no atom moved. All the others leave it out.", "The hull is built from a list of measured and predicted phases of these elements, in the same method. Most of those were relaxed by a learned potential and then loosely by DFT, which in a few left the potential's cell as it was.", "In our tests the cohesive energies of 22 transition metals missed by 0.4 eV per atom on average, and a compound carries its elements' errors in proportion.", "The states at the Fermi level are averaged over about 0.1 eV.", "A label such as Zn1 counts that element's sites, in the structure's order.", "Our list of phases has no other structure of this formula, so none was compared.", "r²SCAN puts grey tin, the reference for Sn, about 0.1 eV per atom too far below white tin, the metal (against the real difference in Mehl et al., arXiv:2010.07168). So a metal's formation energy can be about 0.1 eV too high for each Sn atom, as our fit to measured intermetallics also finds, with a wide scatter. That changes its energy above the hull only where elemental Sn is a competing phase."], "values": {"formation_energy_eV_per_atom": -0.469, "energy_above_hull_meV_per_atom": 43, "cohesive_energy_eV_per_atom": 2.98, "band_gap_eV": 0.0, "states_at_fermi_level_per_eV_per_atom": 0.35, "unenhanced_sommerfeld_coefficient_mJ_per_K2_per_mol_of_atoms": 0.83, "density_g_per_cm3": 6.58, "volume_Å3_per_atom": 24.05, "magnetic_order": "none", "formation_energy_with_spin_orbit_eV_per_atom": -0.468, "band_gap_with_spin_orbit_eV": 0.0, "states_at_fermi_level_with_spin_orbit_per_eV_per_atom": 0.35, "dimensions_of_bonding": 3, "is_polar": false, "nearest_neighbours_Å": {"Zn–Sn": 2.63, "Pd–Sn": 2.71, "Sr–Sn": 3.52}, "neighbours": {"Sr": "8 Sn (4 at 3.52 and 4 at 3.73 Å), 2 Pd at 3.54 Å and 6 Zn (2 at 3.54 and 4 at 3.55 Å) [1 more Sn at 4.07 Å]", "Pd": "4 Sn at 2.71 Å, 4 Zn at 3.28 Å and 4 Sr at 3.54 Å", "Zn1": "4 Sn at 2.71 Å, 4 Pd at 3.28 Å and 4 Sr at 3.54 Å", "Zn2": "5 Sn (1 at 2.63 and 4 at 2.80 Å) and 4 Sr at 3.55 Å", "Sn1 and Sn2": "4 Zn at 2.80 Å, 4 Sn at 3.28 Å and 4 Sr at 3.73 Å [distorted cuboctahedron]", "Sn3": "3 Zn (1 at 2.63 and 2 at 2.71 Å), 2 Pd at 2.71 Å and 4 Sr at 3.52 Å [1 more Sr at 4.07 Å]"}, "lowest_mixture_of_other_formulas": [{"formula": "SrSn2", "space_group": "P6_3mc", "share_of_atoms": 0.6, "formation_energy_eV_per_atom": -0.604, "structure_is_by_analogy": true}, {"formula": "PdZn3", "space_group": "I4/mmm", "share_of_atoms": 0.4, "formation_energy_eV_per_atom": -0.376, "structure_is_from": "the Materials Project"}], "energy_above_that_mixture_meV_per_atom": 43}, "structure": {"cell": {"a": 4.635, "c": 11.195}, "sites": [["Sr", "2g", 0, 0.5, 0.239], ["Pd", "1a", 0, 0, 0], ["Zn", "1b", 0.5, 0.5, 0], ["Zn", "2g", 0, 0.5, 0.6399], ["Sn", "1c", 0.5, 0.5, 0.5], ["Sn", "1d", 0, 0, 0.5], ["Sn", "2g", 0, 0.5, 0.8752]], "relaxed_in": "r²SCAN", "before_relaxation": {"source": "a calculated one from the Alexandria database", "space_group": "P-4m2", "cell": {"a": 4.679, "c": 11.282}, "sites": [["Sr", "2g", 0, 0.5, 0.2395], ["Pd", "1a", 0, 0, 0], ["Zn", "1b", 0.5, 0.5, 0], ["Zn", "2g", 0, 0.5, 0.6403], ["Sn", "1c", 0.5, 0.5, 0.5], ["Sn", "1d", 0, 0, 0.5], ["Sn", "2g", 0, 0.5, 0.875]]}}, "notes_on_the_results": {"notes": ["The formation energy is relative to fcc Sr (ferromagnetic in r²SCAN, unlike the real metal; the moments lower that metal by about 8 meV per Sr atom), fcc Pd (ferromagnetic in r²SCAN, unlike the real metal; the moments lower that metal by about 10 meV per Pd atom), hcp Zn and grey Sn.", "No lower state came from starting with parallel spins."]}, "run_times": {"relaxation_and_ground_state": ["The learned potential PET-MAD, first guess at the structure, which DFT may not use (10 atoms): 11 s on 4 vCPUs (AMD EPYC).", "r²SCAN single point, 5 runs (10 atoms): from 12 s (128 k-points, light settings) to 30 s (384 k-points) on 4 vCPUs (AMD EPYC), summing to 1.7 min.", "r²SCAN relaxation, 2 runs (10 atoms, 5 steps): 15 s (192 k-points) and 17 s (384 k-points) on 16 vCPUs (AMD EPYC).", "r²SCAN single point with band energies (10 atoms, 196 k-points, bands at 101 k-points): 17 s on 16 vCPUs (AMD EPYC).", "r²SCAN single point with density of states (10 atoms, 147 k-points, 1,176-point k-mesh for the density of states): 10 s on 16 vCPUs (AMD EPYC).", "r²SCAN+SOC single point with density of states (10 atoms, 147 k-points, 1,176-point k-mesh for the density of states): 54 s on 16 vCPUs (AMD EPYC).", "Together these used 38 vCPU-minutes."]}}